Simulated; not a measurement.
{"formula": "Yb2Sn2O7", "space_group": "Fd-3m", "property": "refractive index and optical absorption", "method": {"name": "r²SCAN by independent particles, moved to HSE06's gap, without excitons, local fields, phonons or spin–orbit coupling", "program": "dft", "known_error": "We have no test on compounds of ytterbium, and in our tests on 54 other crystals with direct gaps over 1.2 eV, it missed the refractive index measured below the gap by 3% on average."}, "notes": ["Spin–orbit coupling, which is left out, splits a partly filled f shell, and may change the gap and this spectrum markedly.", "The onsets share the error of HSE06's gap. We have no test on such magnets, and in our tests on 44 magnetic insulators of 3d metals HSE06 missed the measured gap by 0.7 eV on average.", "The remaining notes are on the crystal's structure and ground state.", "r²SCAN binds trivalent Yb too weakly, by about 0.6 eV for each Yb atom beyond its usual error, and divalent YbCl₂ by 0.4, in our tests against measurement. It also puts Yb's filled 4f levels too high, which narrows the gap of a compound of divalent Yb or closes it.", "Beside the open 4f shell of trivalent Ce, Eu or Yb, the gap in r²SCAN usually opens at the 4f levels, and was 4 to 8 times too narrow in our tests on five oxides.", "With spin–orbit coupling a gap in r²SCAN is usually too narrow, so it needn't be nearer the real one than the gap without.", "r²SCAN can choose the wrong magnetic order, or give one to a crystal that really has none."], "caution": "Some of these results are doubtful; see the notes after them.", "structure": {"origin_choice": 2, "cell": {"a": 10.319}, "sites": [["Yb", "16c", 0, 0, 0], ["Sn", "16d", 0.5, 0.5, 0.5], ["O", "8a", 0.125, 0.125, 0.125], ["O", "48f", 0.4104, 0.125, 0.125]], "relaxed_in": "r²SCAN", "starting_structure": "a calculated one from the Materials Project"}, "values": {"refractive_index_at_long_wavelengths": 1.88, "electronic_permittivity": 3.55, "refractive_index_at_589_nm": 1.91, "abbe_number": 45, "onset_of_direct_absorption_at_1_per_μm_eV": 4.2, "onset_above_band_gap_eV": 0.12, "onset_of_direct_absorption_at_10_per_μm_eV": 4.67, "direct_absorption_at_589_nm_per_μm": 0, "efficiency_of_an_ideal_solar_cell_0.5_μm_thick_by_direct_absorption_percent": 0.0}, "ground_state": {"method": "r²SCAN", "program": "dft", "energy_above_hull_meV_per_atom": 0, "magnetic_order": "ferromagnetic", "kind_of_order_is_decided_in_this_method": false}, "notes_on_the_results": {"notes": ["The shift to HSE06's gap, of 3.33 eV, is probably set by d or f levels. It would then be false for the other transitions, and this spectrum far from the real one.", "Every transition is moved up by 3.33 eV, which makes the least direct gap 4.08 eV, as in HSE06. That is also its band gap.", "The transition across r²SCAN's least direct gap, at Γ, is forbidden or nearly so: its Kane energy 2|p|²/m is under 0.01 eV. The first transition at that point whose mean Kane energy is 1 eV or more lies 2.66 eV higher.", "Up to 11 eV, the mean ε₂, smoothed, has peaks of 0.61 at 4.7 eV, 1.5 at 5.5 eV and 2.2 at 9.0 eV.", "The shift exceeds the gap that it corrects, so the strength of the absorption near the edge is uncertain. Where that absorption is strong, the index is uncertain too, even at long wavelengths. In a magnet one shift for all transitions is crude, and those within an ion's own shell, which colour many such crystals, are missing. r²SCAN misplaces the f levels of Yb, so the transitions from or to them are unreliable.", "The remaining notes are on the crystal's structure and ground state.", "The magnetic order is undecided, since the lowest states are too close to rank with confidence.", "The gap depends on the order: in r²SCAN and on the same k-points, another state, with opposed spins and no net moment, has a gap that is 0.10 eV wider."]}, "run_times": {"this_property": ["HSE06 single point with band energies (22 atoms, 3×3×3 k-mesh, bands at 3 k-points, spin-polarised): 1.9 min on 16 vCPUs (AMD EPYC).", "r²SCAN single point with independent-particle optics, 2 runs (22 atoms, 6×6×6 k-mesh, spin-polarised): 36 s (1 k-point for the optics, 48 empty bands) and 4.9 min (82 empty bands) on 16 vCPUs (AMD EPYC).", "Together these used 2.0 vCPU-hours."]}}